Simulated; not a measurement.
{"formula": "HgGaBr", "space_group": "P3m1", "property": "plasma frequency and Fermi velocity", "method": {"name": "r²SCAN+rVV10", "program": "The DFT code and BoltzTraP2 26.3.1", "known_error": "In our tests on 28 metals, its plasma frequencies missed the measured ones by 13% in the median and were mostly too high, most of all in the magnets Fe and FeSn, at 1.7 and 2.6 times the measured."}, "caution": "Some of these results are doubtful; see the notes after them.", "structure": {"cell": {"a": 4.327, "c": 5.238}, "sites": [["Hg", "1a", 0, 0, 0], ["Ga", "1b", "1/3", "2/3", 0.2795], ["Br", "1c", "2/3", "1/3", 0.5667]], "relaxed_in": "r²SCAN+rVV10", "starting_structure": "a calculated one from the Alexandria database"}, "values": {"plasma_frequency_eV": null, "rms_fermi_velocity_1e5_m_per_s": null, "resistivity_times_mean_free_path_1e-16_ohm_m2": null}, "ground_state": {"method": "r²SCAN+rVV10", "program": "dft", "energy_above_hull_meV_per_atom": 139, "magnetic_order": "none"}, "notes_on_the_results": {"notes": ["BoltzTraP2 interpolated the bands from 606 irreducible k-points. The sums over the Fermi surface are at 300 K, without spin–orbit coupling. The plasma frequency is Drude's, unscreened. All electrons are taken to have one mean free path λ, which isn't calculated. Correlations that make electrons heavier are left out. The figures below failed a check, so they are only a guide, and aren't given as values.", "The plasma frequency is 0.23 eV in the ab plane and 0.20 along c, with a root mean square of 0.22. The root-mean-square velocity is 2.41 × 10⁵ m/s. On their own k-mesh, these sums have 0.009 states per eV and atom at the Fermi level.", "The resistivity times λ is 2500 × 10⁻¹⁶ Ω m² in the ab plane and 2900 along c, with a harmonic mean of 2600. A product of over 999 isn't given as a value, since it is only rough, and the k-mesh's noise can make it far too low.", "With under 0.02 states per eV and atom at the Fermi level the sums are unsure, since the k-meshes may miss or misjudge such small pockets of carriers. The valence and conduction bands overlap by next to nothing, if at all, so the number of carriers depends strongly on the temperature.", "The remaining notes are on the crystal's structure and ground state.", "The ground state's bands, in r²SCAN+rVV10, touch or overlap only slightly, and that functional can close a real gap."]}, "run_times": {"this_property": ["r²SCAN+rVV10 single point with band energies, 4 runs (3 atoms, 486 k-points): from 12 s (bands at 238 k-points) to 22 s (bands at 320 k-points) on 4 vCPUs (Intel Xeon), summing to 72 s.", "r²SCAN+rVV10 single point with band energies (3 atoms, 486 k-points, bands at 606 k-points): 9 s on 16 vCPUs (Intel Xeon).", "BoltzTraP2, band interpolation and Boltzmann transport, 3 runs (3 atoms, 2 bands): from 3 s (101 irreducible k-points) to 6 s (606 irreducible k-points) on 4 vCPUs (AMD EPYC), summing to 13 s.", "Together these used 8.1 vCPU-minutes."]}}